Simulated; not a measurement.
{"formula": "Sr3Mg7Au4", "space_group": "C2/m", "property": "optical response and colour of a metal", "method": {"name": "r²SCAN", "program": "dft", "known_error": "In our tests on 21 metals, its reflectance near 633 nm missed the measured one by 4 percentage points in the median, but by 19 to 28 in copper, TiN and AuAl₂, and in an earlier test by 38 in VN."}, "notes": ["The spectrum is that of independent particles, without local fields or spin–orbit coupling. The free electrons' damping isn't calculated, but taken as 0.1 eV. The transitions between bands are smeared by 0.1 eV, and their lifetimes, which would smooth peaks and dips, are left out.", "A reflectance is a flat surface's at normal incidence, and the colour is that of its mirror reflection in daylight. They and ε are means over polarisations. The film is free-standing and has that mean ε, and the sunlight is AM1.5G. The sphere is far smaller than the wavelength, and a value for a range is a mean over photon energy.", "r²SCAN puts the filled d bands of Au too high, so any transitions from them begin too low, in a true metal by some tenths of an eV.", "The lowest plasmon is taken as the first energy at which ε₁ rises through zero with an ε₂ under 2, or under 5 if that zero is sharp. The strongest peak of energy loss can lie far higher. Over 8 eV ε₁ often grazes zero, so the plasmon can be many eV wide, and another zero could have counted. Its energy hasn't been tested against measurement."], "values": {"unscreened_plasma_energy_of_free_electrons_eV": 4.02, "least_unscreened_plasma_energy_over_polarisations_eV": 3.06, "polarisation_of_plasmon_and_onset": "in the direction in which the crystal conducts best", "lowest_plasmon_eV": 9.06, "interband_onset_eV": null, "reflectance_percent": {"450 nm": 69, "550 nm": 74, "633 nm": 75, "650 nm": 75}, "permittivity_at_633_nm": {"ε1": -14, "ε2": 11}, "interband_ε2": {"0.5 eV": 100, "0.75 eV": 66, "1 eV": 40, "1.25 eV": 28, "1.5 eV": 20, "2 eV": 11, "3 eV": 4.4, "5 eV": 3.5}, "plasmonic_quality_−ε1/ε2_at_633_nm": 1.3, "colour_CIELAB": {"L*": 89, "a*": -1, "b*": 4, "C*": 4}, "sunlight_absorbed_by_an_opaque_piece_percent": 24, "daylight_through_a_10_nm_film_percent": 36, "width_of_hyperbolic_range_eV": 0.0, "absorption_of_a_small_sphere_in_water_um2_per_um3": {"400 to 700 nm": 27, "700 to 1350 nm": 3.4}, "mean_interband_ε2_from_800_to_2500_nm": 47}, "structure": {"cell": {"a": 17.163, "b": 4.523, "c": 10.673, "beta": 124.2}, "sites": [["Sr", "2a", 0, 0, 0], ["Sr", "4i", 0.3073, 0, 0.2939], ["Mg", "2c", 0, 0, 0.5], ["Mg", "4i", 0.1664, 0, 0.4282], ["Mg", "4i", 0.3192, 0, 0.9823], ["Mg", "4i", 0.49, 0, 0.7065], ["Au", "4i", 0.1131, 0, 0.8272], ["Au", "4i", 0.3366, 0, 0.7273]], "relaxed_in": "r²SCAN", "starting_structure": "a calculated one from the Alexandria database"}, "ground_state": {"method": "r²SCAN", "program": "dft", "energy_above_hull_meV_per_atom": 29, "magnetic_order": "none"}, "notes_on_the_results": {"notes": ["The free electrons' plasma energy is 4.02 eV (5.0 along b, 3.8 at 48° from a and 3.1 at 14° from c). The plasmon is given for light polarised in the direction in which the crystal conducts best. That polarisation's ε₁ first rises through zero at 4.66 eV, but with an ε₂ of 2.5 that is too damped to count as a plasmon. With such a loss a zero counts only if its width is under a fifth of its energy, and this one's width is 1.78 eV. The lowest zero that is sharp, or has little loss, is the plasmon at 9.06 eV.", "Up to 8 eV, the mean ε₂ of the transitions between bands has a local peak of 3.7 at 5.3 eV. For light polarised in the direction in which the crystal conducts best, the ε₂ of the transitions between bands is already over 1 at 0.3 eV, the lowest energy that is looked at, so no onset is given. A clear window, in which it stays under 1 just above the plasmon, is looked for only where the plasmon lies under 5 eV.", "Between 0.5 and 5 eV, a small sphere of it in water absorbs with its most prominent peak at 4.04 eV, where its cross-section for each volume is 142 μm² per μm³ and ε is −2.5 + 2.3i for the polarisation that absorbs most. The sphere's plasmon needs ε₁ near −3.5 and a small ε₂.", "From 4.64 eV to 5.08 eV, ε₁ is negative for one polarisation and positive for another. But to count as hyperbolic it has to be larger in size than ε₂ in both, and no such range is 0.05 eV wide. Within that stretch it comes nearest at 4.80 eV, where ε is −0.58 + 3.1i nearly perpendicular to the ab plane and 0.42 + 2.9i at 8° from a."]}, "run_times": {"this_property": ["r²SCAN single point with independent-particle optics (14 atoms, 200 k-points, 100-point k-mesh for the optics, 201 bands, k·p interpolation between the k-points): 78 s on 16 vCPUs (AMD EPYC)."]}}